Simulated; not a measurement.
{"formula": "Co3Al", "space_group": "Pm-3m", "property": "orbital make-up of the electronic states", "method": {"name": "r²SCAN, with Löwdin's projections of the states", "program": "our DFT code", "known_error": "In our tests on 61 crystals, our DFT code and VASP agreed within 0.05 eV on a centre and 1 point on a share nine times in ten, but another choice of orbitals often changes a share by 10 to 60% of itself, and typically moves a centre by 0.1 eV, or by 0.3 for an early metal's d and 0.7 for a metal's p."}, "notes": ["Our DFT code projects the states on free atoms' orbitals, made orthogonal by Löwdin's method, and our own script averages over energy, so counts and shares are approximate.", "A shell's centre is the mean energy of the middle 80% of its filled states, over all its element's atoms, and its marks are the means around their 10% and 90% points. Its count includes its share of the bonds, so a formally empty shell has one too.", "Energies are from the Fermi level, and states are counted down to −12 eV, or −17 for Al 3p. A shell may have gaps between its marks, so its centre is a mean and needn't be a level. Weight in a distant band can pull a mark far out, and the centre too.", "Densities of states are of both spins, and are converged to about 5%, except beside narrow peaks and in dips. Those at the Fermi level are averaged over about 0.1 eV, so beside a steep edge they take in its tail.", "The rest of the states lies in shells that aren't named, such as most elements' outer s, or in no orbital, as between the atoms. Most metals' empty p shells aren't projected on, so their neighbours' counts and shares take in part of that weight.", "The remaining notes are on the crystal's structure and ground state.", "r²SCAN puts the magnetic metals Cr, Fe and Co too low in energy beside many of their compounds, so one that has been made can seem unstable, most of all where that element is among its competing phases.", "r²SCAN can give a metal moments that are too large, or that the real one lacks, and can choose the wrong order."], "structure": {"cell": {"a": 3.586}, "sites": [["Co", "3c", 0, 0.5, 0.5], ["Al", "1a", 0, 0, 0]], "relaxed_in": "r²SCAN", "starting_structure": "a calculated one from the Open Quantum Materials Database"}, "values": {"filled_shells": {"Co 3d": {"electrons_per_atom": 7.8, "centre_eV": -2.72, "lower_mark_eV": -4.7, "upper_mark_eV": -0.9}, "Al 3p": {"electrons_per_atom": 2.5, "centre_eV": -4.43, "lower_mark_eV": -7.5, "upper_mark_eV": -1.7}}, "states_at_the_fermi_level_per_eV_per_atom": 0.56, "mean_states_per_eV_per_atom_in_ranges_from_the_fermi_level": {"−1.5 to 0 eV": 0.9, "−0.3 to 0 eV": 0.43, "0 to 0.3 eV": 0.65, "0 to 1.5 eV": 0.86}, "shares_at_the_fermi_level_percent": {"Co 3d": 79, "Al 3p": 12, "the rest": 8}, "states_at_the_fermi_level_per_eV_per_atom_of_its_element": {"Co 3d": 0.6, "Al 3p": 0.28}}, "ground_state": {"method": "r²SCAN", "program": "our DFT code", "energy_above_hull_meV_per_atom": 107, "magnetic_order": "ferromagnetic"}, "notes_on_the_results": {"notes": ["Within 1.5 eV of the Fermi level the density of states, per eV and atom and averaged over about 0.1 eV, is highest (1.73) at −1.45 eV. Within 1.5 eV of the Fermi level it is lowest (0.31) at −0.30 eV.", "The remaining notes are on the crystal's structure and ground state.", "Another structure of this formula, one built by analogy with a form of Fe₃Al, in space group Fm-3m, lies 63 meV per atom below the crystal."]}, "run_times": {"this_property": ["Our DFT code, r²SCAN single point with density of states (4 atoms, 10×10×10 k-mesh, 18×18×18 k-mesh for the density of states, spin-polarised): 33 s on 4 vCPUs (Intel Xeon)."]}}